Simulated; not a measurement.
{"formula": "CaZrAu2Ga2", "space_group": "P-6m2", "property": "plasma frequency and Fermi velocity", "method": {"name": "r²SCAN", "program": "The DFT code and BoltzTraP2 26.3.1", "known_error": "In our tests on 28 metals, its plasma frequencies missed the measured ones by 13% in the median and were mostly too high, most of all in the magnets Fe and FeSn, at 1.7 and 2.6 times the measured."}, "notes": ["BoltzTraP2 interpolated the bands from 162 irreducible k-points. The sums over the Fermi surface are at 300 K, without spin–orbit coupling. The plasma frequency is Drude's, unscreened. All electrons are taken to have one mean free path λ, which isn't calculated. Correlations that make electrons heavier are left out."], "structure": {"cell": {"a": 4.448, "c": 7.091}, "sites": [["Ca", "1a", 0, 0, 0], ["Zr", "1b", 0, 0, 0.5], ["Au", "2h", "1/3", "2/3", 0.2788], ["Ga", "2i", "2/3", "1/3", 0.3026]], "relaxed_in": "r²SCAN", "starting_structure": "a calculated one, made by putting other elements into a structure from the Materials Project or the Crystallography Open Database and relaxing it with the learned potential PET-OMat"}, "values": {"plasma_frequency_eV": 3.75, "rms_fermi_velocity_1e5_m_per_s": 6.92, "resistivity_times_mean_free_path_1e-16_ohm_m2": 25.4, "lowest_plasma_frequency_eV": 3.22, "highest_plasma_frequency_eV": 3.99, "resistivity_times_mean_free_path_along_best_axis_1e-16_ohm_m2": 25.2, "resistivity_times_mean_free_path_along_worst_axis_1e-16_ohm_m2": 25.9}, "ground_state": {"method": "r²SCAN", "program": "dft", "energy_above_hull_meV_per_atom": 0, "magnetic_order": "none"}, "notes_on_the_results": {"notes": ["The plasma frequency is 3.99 eV in the ab plane and 3.22 along c, with a root mean square of 3.75. On their own k-mesh, these sums have 0.23 states per eV and atom at the Fermi level.", "The resistivity times λ is 25.2 × 10⁻¹⁶ Ω m² in the ab plane and 25.9 along c, with a harmonic mean of 25.4."]}, "run_times": {"this_property": ["r²SCAN single point with band energies, 2 runs (6 atoms, 486 k-points): 16 s (bands at 64 k-points) and 22 s (bands at 162 k-points) on 4 vCPUs (AMD EPYC).", "r²SCAN single point with band energies (6 atoms, 486 k-points, bands at 320 k-points): 12 s on 16 vCPUs (AMD EPYC).", "BoltzTraP2, band interpolation and Boltzmann transport, 2 runs (6 atoms, 3 bands): 7 s (64 irreducible k-points) and 7 s (162 irreducible k-points) on 4 vCPUs (AMD EPYC).", "Together these used 6.7 vCPU-minutes."]}}